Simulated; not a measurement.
{"formula": "LaMgCrSnO6", "space_group": "Pc", "property": "a calculation that gave no result", "of": {"calculation": "magnetocrystalline anisotropy", "settings": {"functional": "r2SCAN", "self-consistent": false}}, "method": {"name": "magnetocrystalline anisotropy, for the crystal as relaxed in r²SCAN+U (U = 1 eV on Cr)", "program": "dft"}, "notes": ["The remaining notes are on the crystal's structure and ground state.", "In our tests on oxides, the gap in r²SCAN with a U missed measured ones by 0.5 eV on average, and was about as often too wide as too narrow.", "r²SCAN+U can choose the wrong magnetic order, or give one to a crystal that really has none."], "caution": "The crystal's structure or ground state is in some doubt; see the notes after the results.", "structure": {"cell": {"a": 5.387, "b": 5.569, "c": 9.408, "beta": 124.41}, "sites": [["La", "2a", 0, 0.2139, 0], ["Mg", "2a", 0.4596, 0.3095, 0.5002], ["Cr", "2a", 0.2392, 0.2512, 0.7489], ["Sn", "2a", 0.7409, 0.2491, 0.2526], ["O", "2a", 0.0301, 0.4744, 0.8101], ["O", "2a", 0.1163, 0.0524, 0.3125], ["O", "2a", 0.3989, 0.4826, 0.187], ["O", "2a", 0.4849, 0.0584, 0.6874], ["O", "2a", 0.5736, 0.3038, 0.9952], ["O", "2a", 0.8531, 0.2242, 0.5032]], "relaxed_in": "r²SCAN+U (U = 1 eV on Cr)", "starting_structure": "a calculated one from the Alexandria database"}, "ground_state": {"method": "r²SCAN+U", "program": "dft", "energy_above_hull_meV_per_atom": 136, "magnetic_order": "ferromagnetic", "kind_of_order_is_decided_in_this_method": false}, "notes_on_the_results": {"notes": ["The anisotropy is not settled, since second variation comes out unstable, and self-consistent runs alone aren't made for an order of so low a symmetry. The finest k-mesh has 40 points, with a smearing of 0.05 eV. An unstable response may be the method's fault, or the calculated collinear order may be no minimum.", "The remaining notes are on the crystal's structure and ground state.", "The magnetic order is undecided, since the lowest states are too close to rank with confidence.", "The gap depends on the order: in r²SCAN+U and on the same k-points, another state, with opposed spins and no net moment, has a gap that is 0.26 eV wider."]}, "run_times": {"this_calculation": ["r²SCAN single point with force-theorem magnetic anisotropy, stopped by an error, 3 runs (20 atoms, 40 k-points, spin-polarised): 54 to 71 s each on 16 vCPUs (AMD EPYC), summing to 3.0 min.", "r²SCAN single point (20 atoms, 40 k-points, spin-polarised): 67 s on 4 vCPUs (AMD EPYC).", "pymatgen, Ewald sums of magnetic dipoles: 1 s on 4 vCPUs (AMD EPYC).", "Together these used 53 vCPU-minutes."]}}